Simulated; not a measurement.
{"formula": "La5Pt2Bi", "space_group": "I4/mcm", "property": "orbital make-up of the electronic states", "method": {"name": "r²SCAN, with Löwdin's projections of the states", "program": "our DFT code", "known_error": "In our tests on 61 crystals, our DFT code and VASP agreed within 0.05 eV on a centre and 1 point on a share nine times in ten, but another choice of orbitals often changes a share by 10 to 60% of itself, and typically moves a centre by 0.1 eV, or by 0.3 for an early metal's d and 0.7 for a metal's p."}, "notes": ["Our DFT code projects the states on free atoms' orbitals, made orthogonal by Löwdin's method, and our own script averages over energy, so counts and shares are approximate.", "A shell's centre is the mean energy of the middle 80% of its filled states, over all its element's atoms, and its marks are the means around their 10% and 90% points. Its count includes its share of the bonds, so a formally empty shell has one too.", "Energies are from the Fermi level, and states are counted down to −12 eV, or −17 for La 5d, Bi 6s and Bi 6p. A shell may have gaps between its marks, so its centre is a mean and needn't be a level. Weight in a distant band can pull a mark far out, and the centre too.", "Densities of states are of both spins, and are converged to about 5%, except beside narrow peaks and in dips. Those at the Fermi level are averaged over about 0.1 eV, so beside a steep edge they take in its tail.", "The rest of the states lies in shells that aren't named, such as most elements' outer s, or in no orbital, as between the atoms. Most metals' empty p shells aren't projected on, so their neighbours' counts and shares take in part of that weight.", "The d shell of La is wide enough to take in part of the neighbours' states, so its weight in the filled states and at the Fermi level can be too high.", "The f shell of La is empty in the free atom, so its count is mixed in from other states, and its weight in the filled states and at the Fermi level depends much on the projection.", "These states are calculated without spin–orbit coupling, which would split Bi 6p and Pt 5d."], "caution": "The crystal's structure or ground state is in some doubt; see the notes after the results.", "values": {"filled_shells": {"La 5d": {"electrons_per_atom": 2.1, "centre_eV": -1.98, "lower_mark_eV": -4.2, "upper_mark_eV": -0.2}, "La 4f": {"electrons_per_atom": 0.2, "centre_eV": -1.89, "lower_mark_eV": -3.9, "upper_mark_eV": -0.2}, "Pt 5d": {"electrons_per_atom": 8.8, "centre_eV": -3.58, "lower_mark_eV": -4.1, "upper_mark_eV": -3.0}, "Bi 6s": {"electrons_per_atom": 1.6, "centre_eV": -11.02, "lower_mark_eV": -11.1, "upper_mark_eV": -10.6}, "Bi 6p": {"electrons_per_atom": 3.7, "centre_eV": -2.58, "lower_mark_eV": -3.5, "upper_mark_eV": -1.6}}, "states_at_the_fermi_level_per_eV_per_atom": 0.86, "mean_states_per_eV_per_atom_in_ranges_from_the_fermi_level": {"−1.5 to 0 eV": 0.66, "−0.3 to 0 eV": 0.84, "0 to 0.3 eV": 0.86, "0 to 1.5 eV": 1.41}, "shares_at_the_fermi_level_percent": {"La 5d": 69, "La 4f": 8, "Pt 5d": 4, "Bi 6p": 3, "the rest": 15}, "states_at_the_fermi_level_per_eV_per_atom_of_its_element": {"La 5d": 0.95, "La 4f": 0.11, "Pt 5d": 0.14, "Bi 6s": 0.03, "Bi 6p": 0.2}}, "structure": {"cell": {"a": 8.305, "c": 14.155}, "sites": [["La", "4c", 0, 0, 0], ["La", "16l", 0.1548, 0.6548, 0.1351], ["Pt", "8h", 0.3561, 0.8561, 0], ["Bi", "4a", 0, 0, 0.25]], "relaxed_in": "r²SCAN", "starting_structure": "a calculated one from the Alexandria database"}, "ground_state": {"method": "r²SCAN", "program": "our DFT code", "energy_above_hull_meV_per_atom": 23, "magnetic_order": "ferromagnetic"}, "notes_on_the_results": {"notes": ["Within 1.5 eV of the Fermi level the density of states, per eV and atom and averaged over about 0.1 eV, is highest (1.95) at +0.60 eV. Within 1.5 eV of the Fermi level it is lowest (0.042) at the lower end of that range.", "The remaining notes are on the crystal's structure and ground state.", "DFT often gives a metal weak moments that the real one lacks, so this one's may not be real."]}, "run_times": {"this_property": ["Our DFT code, r²SCAN single point with density of states (16 atoms, 5×5×5 k-mesh, 10×10×10 k-mesh for the density of states, spin-polarised): 3.0 min on 16 vCPUs (Intel Xeon)."]}}